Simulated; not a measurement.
{"material": "amorphous SiO₂/largely crystalline HfO₂ with an oxide layer of 50% Ba and 50% Mg", "family": "dipole layers between amorphous silica and largely crystalline hafnia", "design": {"dopant": "Ba", "codopant": "Mg", "share": 50}, "added_cations_1e14_per_cm2": {"Ba": 3.63, "Mg": 3.63}, "method": "Learned potentials made this structure. NEP89 quenched the two films, and PET-MAD relaxed them, and then, with every mass set to 25 u, melted the middle of the stack at 5000 K, held it at 3200 K for 4.5 ps, cooled it to 1400 K in 9 ps and then to 100 K, and relaxed it. r²SCAN at 500 eV (PAW, Γ point, dipole correction) then relaxed it for up to 12 steps, towards 0.12 eV/Å. Atoms tagged 0 stayed where the potentials put them, and those tagged 2 moved as one body. The undoped stacks' and crystalline oxides' values were calculated beforehand in the DFT code, with the same PAW files. A threshold shift is the vacuum step of a blank, which is the same stack with a layer of HfO₂, less this stack's.", "check_against_measurements": "This method missed its check: for six elements, differences between mean shifts were 0.32 V off, where 0.25 was allowed and predicting no change gives 0.44. That supports a large change's direction, and not its size. The other quantities are unchecked. No measured shift was compared for Ba.", "limits": "There is no silicon channel, gate metal or fixed charge, and the layer was put at the interface by hand. The potentials have no explicit long-range electrostatics. PET-MAD's energies favour large dipoles more than r²SCAN's do, so it probably exaggerates differences between layers. The slab's free faces can set its gap. The melt's height is fixed by an assumed volume for each oxide, which the added thickness mostly repeats.", "note": "This is one small glass. Its step scatters from glass to glass by 0.6 to 1.2 V, depending on the layer, so only the mean of many is a prediction. A state's shares are as the DFT code divides it among the atoms, and another division would give other shares.", "zero_of_the_shifts": "The blank only adds HfO₂ to HfO₂, which should shift nothing, yet its vacuum step lies 0.26 ± 0.05 V from that of the stack with no layer, for an unknown cause. So the zero of these shifts is unsure by about that much, and those from the blank were mostly more negative than the measured ones.", "threshold_shift_of_all_cells_V": {"mean": -0.983, "standard_error": 0.074, "cells": 128, "mean_from_the_stack_with_no_layer": -0.718}, "r2SCAN": {"vacuum_step_hafnia_less_silica_eV": -0.345, "slab_gap_eV": 3.819, "highest_filled_state_shares": {"Si": 0.03, "O": 0.92, "Hf": 0.0, "Ba": 0.05, "Mg": 0.0}, "lowest_empty_state_shares": {"Si": 0.04, "O": 0.54, "Hf": 0.09, "Ba": 0.09, "Mg": 0.25}, "threshold_shift_V": -0.903, "largest_force_left_eV_per_angstrom": 0.114, "dopants": {"Ba": {"effective_coordination_number": 5.21, "oxygen_bond_angstrom": 2.676, "share_of_its_oxygens_on_Si": 0.67, "share_of_its_oxygens_on_Hf": 0.44}, "Mg": {"effective_coordination_number": 4.08, "oxygen_bond_angstrom": 1.999, "share_of_its_oxygens_on_Si": 0.36, "share_of_its_oxygens_on_Hf": 0.71}}, "Si_O_Si_bridges": 42, "oxygens_on_one_Si": 12, "O_O_bonds": 0}, "structure_from_the_learned_potentials": {"cell_angstrom": [10.5, 10.5, 29.0], "elements": "Si O O O O O O Si O Si O O Si O Si Si O O O O O O O Si O Si Si Si O Si O O Si O Si O O O Si Si O O O O O O Si Si O O O O O O Si Si O O O O O Si Si O O O O Si O Si O Si Hf O O Hf O O Hf Hf Hf O O Hf O O Hf O O O O O O Hf Hf O O Hf O O O O O O O O Hf O O Hf O O Hf Hf O O Hf O O O O O O Hf O Hf O O O Hf O O O Hf Hf Hf Hf O O O O O Hf Hf Ba Ba O Mg O Mg O Mg O O Ba Ba O O Mg O", "tags": "1110101010101110100110010101011000111110100101100001110011010011010000012111122211122211212122121112111211122212212212112221211112122121212122221111111111111111", "positions_angstrom": [[7.504, 2.884, 13.884], [2.732, 2.395, 11.939], [0.6, 5.072, 14.366], [4.388, 4.452, 6.19], [2.319, 7.204, 11.89], [7.135, 4.186, 6.122], [0.555, 2.444, 14.575], [8.097, 5.47, 6.498], [4.767, 0.619, 11.75], [2.338, 1.19, 5.934], [3.927, 5.602, 12.922], [5.652, 2.505, 7.567], [5.423, 7.347, 9.756], [6.868, 6.579, 10.049], [10.464, 3.732, 13.76], [0.326, 8.301, 8.559], [8.152, 8.702, 11.829], [5.387, 7.601, 8.167], [7.51, 8.94, 7.101], [6.604, 1.523, 9.89], [4.738, 8.73, 13.104], [2.685, 3.723, 7.902], [7.8, 0.941, 7.691], [1.564, 3.33, 11.206], [9.202, 10.196, 5.545], [6.732, 2.764, 10.946], [0.176, 9.542, 5.877], [9.893, 8.671, 16.037], [9.549, 5.746, 5.797], [4.052, 1.907, 11.077], [9.453, 6.434, 11.523], [5.148, 8.707, 5.905], [6.307, 1.23, 8.339], [0.181, 9.492, 7.491], [1.724, 8.535, 11.131], [5.156, 3.104, 11.273], [9.517, 8.266, 9.496], [4.256, 6.341, 10.292], [7.318, 5.217, 9.234], [5.132, 10.328, 6.162], [8.86, 3.856, 13.889], [1.743, 5.409, 5.962], [5.978, 4.854, 8.404], [2.502, 0.506, 16.29], [0.517, 6.892, 7.769], [3.553, 1.794, 9.543], [3.256, 5.898, 11.486], [0.481, 6.482, 6.195], [0.49, 7.967, 5.409], [2.345, 2.781, 5.476], [3.814, 0.568, 5.616], [5.198, 8.764, 10.511], [1.638, 8.418, 9.521], [0.317, 3.419, 12.198], [2.765, 4.144, 6.332], [6.256, 7.944, 6.837], [7.495, 2.287, 12.287], [8.703, 8.399, 15.021], [8.501, 5.274, 8.073], [7.534, 4.037, 10.338], [6.557, 0.323, 5.499], [7.849, 10.387, 6.43], [4.434, 9.508, 11.757], [0.25, 8.84, 11.717], [1.267, 0.123, 5.304], [1.144, 2.644, 9.788], [5.297, 0.058, 7.787], [2.272, 2.344, 8.647], [1.971, 1.234, 7.518], [5.749, 4.013, 7.013], [7.004, 6.656, 6.218], [9.375, 7.961, 11.11], [9.954, 2.198, 23.26], [1.71, 2.169, 18.078], [4.469, 6.042, 17.926], [0.423, 5.629, 19.603], [1.766, 7.442, 20.123], [3.556, 3.946, 23.687], [2.114, 7.445, 22.165], [4.704, 5.694, 23.253], [3.14, 3.97, 18.306], [1.726, 9.1, 18.12], [7.084, 7.485, 20.083], [9.952, 5.697, 23.269], [5.954, 5.696, 21.668], [5.996, 0.444, 23.634], [0.329, 2.042, 19.576], [1.895, 3.987, 19.944], [8.804, 7.448, 23.696], [6.644, 8.601, 17.778], [8.808, 0.454, 23.695], [9.843, 0.336, 19.456], [8.805, 3.945, 23.69], [4.703, 9.192, 23.259], [0.265, 9.069, 19.524], [0.704, 9.19, 21.684], [6.305, 3.892, 14.126], [8.358, 3.936, 18.294], [9.787, 7.261, 19.64], [0.747, 3.948, 23.633], [4.567, 7.505, 20.003], [2.437, 4.224, 16.349], [9.998, 5.204, 17.45], [3.232, 9.194, 21.871], [9.8, 3.878, 19.745], [7.327, 5.661, 18.076], [3.129, 7.508, 18.665], [8.483, 2.198, 21.871], [0.748, 0.447, 23.634], [7.369, 7.447, 22.162], [4.216, 2.239, 17.989], [3.556, 7.445, 23.686], [9.955, 9.196, 23.271], [5.851, 5.776, 19.543], [8.482, 9.199, 21.884], [3.228, 5.695, 21.87], [0.742, 1.542, 16.313], [0.71, 2.196, 21.678], [4.586, 0.463, 19.732], [7.025, 0.42, 19.933], [0.702, 5.7, 21.682], [3.234, 2.194, 21.877], [5.997, 3.952, 23.634], [5.763, 2.22, 19.529], [3.556, 0.443, 23.69], [5.796, 9.222, 19.572], [9.751, 2.299, 17.532], [9.504, 8.698, 17.615], [1.868, 5.924, 18.146], [7.37, 0.448, 22.167], [1.856, 0.495, 20.015], [8.481, 5.698, 21.881], [5.996, 7.442, 23.63], [0.988, 5.659, 16.251], [7.367, 3.948, 22.162], [3.105, 0.492, 18.379], [4.703, 2.195, 23.266], [3.528, 7.654, 15.694], [5.957, 2.202, 21.683], [4.668, 4.065, 19.658], [0.746, 7.447, 23.643], [5.957, 9.191, 21.677], [2.118, 3.945, 22.161], [2.119, 0.444, 22.163], [9.068, 0.004, 13.189], [7.647, 6.459, 13.168], [2.807, 9.664, 11.49], [8.184, 7.441, 18.415], [0.72, 7.699, 15.833], [3.637, 7.347, 13.802], [4.191, 9.166, 17.975], [2.228, 9.056, 16.138], [6.961, 2.561, 17.942], [7.715, 1.586, 14.776], [7.864, 0.381, 17.114], [3.923, 3.372, 14.383], [7.165, 3.963, 20.043], [2.286, 4.738, 10.919], [5.171, 7.777, 16.778], [10.435, 10.251, 15.772]]}, "structure_after_r2SCAN": {"cell_angstrom": [10.5, 10.5, 29.0], "elements": "Si O O O O O O Si O Si O O Si O Si Si O O O O O O O Si O Si Si Si O Si O O Si O Si O O O Si Si O O O O O O Si Si O O O O O O Si Si O O O O O Si Si O O O O Si O Si O Si Hf O O Hf O O Hf Hf Hf O O Hf O O Hf O O O O O O Hf Hf O O Hf O O O O O O O O Hf O O Hf O O Hf Hf O O Hf O O O O O O Hf O Hf O O O Hf O O O Hf Hf Hf Hf O O O O O Hf Hf Ba Ba O Mg O Mg O Mg O O Ba Ba O O Mg O", "tags": "1110101010101110100110010101011000111110100101100001110011010011010000012111122211122211212122121112111211122212212212112221211112122121212122221111111111111111", "positions_angstrom": [[7.478, 3.033, 13.84], [2.703, 2.464, 11.921], [0.529, 5.265, 14.225], [4.388, 4.452, 6.19], [2.312, 7.252, 11.866], [7.135, 4.186, 6.122], [0.453, 2.624, 14.44], [8.097, 5.47, 6.498], [4.753, 0.681, 11.764], [2.338, 1.19, 5.934], [3.87, 5.634, 12.931], [5.652, 2.505, 7.567], [5.454, 7.4, 9.762], [6.891, 6.614, 10.026], [10.396, 3.926, 13.627], [0.326, 8.301, 8.559], [8.146, 8.81, 11.772], [5.387, 7.601, 8.167], [7.51, 8.94, 7.101], [6.602, 1.543, 9.885], [4.762, 8.746, 13.053], [2.685, 3.723, 7.902], [7.8, 0.941, 7.691], [1.561, 3.41, 11.154], [9.202, 10.196, 5.545], [6.702, 2.805, 10.921], [0.176, 9.542, 5.877], [9.792, 8.855, 15.918], [9.549, 5.746, 5.797], [4.029, 1.958, 11.077], [9.445, 6.529, 11.604], [5.148, 8.707, 5.905], [6.307, 1.23, 8.339], [0.181, 9.492, 7.491], [1.732, 8.584, 11.102], [5.128, 3.162, 11.213], [9.528, 8.265, 9.499], [4.297, 6.413, 10.335], [7.316, 5.238, 9.229], [5.132, 10.328, 6.162], [8.791, 4.053, 13.736], [1.743, 5.409, 5.962], [5.978, 4.854, 8.404], [2.388, 0.724, 16.147], [0.517, 6.892, 7.769], [3.541, 1.787, 9.544], [3.257, 5.941, 11.479], [0.481, 6.482, 6.195], [0.49, 7.967, 5.409], [2.345, 2.781, 5.476], [3.814, 0.568, 5.616], [5.251, 8.844, 10.473], [1.651, 8.443, 9.495], [0.281, 3.579, 12.081], [2.765, 4.144, 6.332], [6.256, 7.944, 6.837], [7.43, 2.351, 12.28], [8.602, 8.579, 14.902], [8.501, 5.274, 8.073], [7.534, 4.059, 10.322], [6.557, 0.323, 5.499], [7.849, 10.387, 6.43], [4.463, 9.558, 11.725], [0.267, 8.92, 11.687], [1.267, 0.123, 5.304], [1.136, 2.67, 9.764], [5.297, 0.058, 7.787], [2.272, 2.344, 8.647], [1.971, 1.234, 7.518], [5.749, 4.013, 7.013], [7.004, 6.656, 6.218], [9.382, 8.033, 11.126], [9.744, 2.375, 23.119], [1.564, 2.335, 17.974], [4.352, 6.272, 17.772], [0.244, 5.818, 19.471], [1.589, 7.622, 19.968], [3.346, 4.123, 23.546], [1.903, 7.622, 22.024], [4.494, 5.872, 23.112], [2.938, 4.105, 18.198], [1.587, 9.301, 17.971], [6.9, 7.661, 19.936], [9.742, 5.874, 23.128], [5.744, 5.873, 21.527], [5.786, 0.622, 23.493], [0.138, 2.23, 19.443], [1.688, 4.147, 19.819], [8.594, 7.625, 23.554], [6.51, 8.793, 17.647], [8.597, 0.631, 23.554], [9.662, 0.516, 19.274], [8.595, 4.122, 23.549], [4.492, 9.369, 23.118], [0.112, 9.257, 19.383], [0.493, 9.367, 21.542], [6.256, 4.004, 14.106], [8.186, 4.121, 18.138], [9.617, 7.439, 19.507], [0.537, 4.125, 23.492], [4.381, 7.687, 19.875], [2.266, 4.343, 16.227], [9.84, 5.395, 17.264], [3.021, 9.371, 21.73], [9.609, 4.076, 19.597], [7.171, 5.846, 17.918], [2.976, 7.687, 18.524], [8.273, 2.375, 21.73], [0.537, 0.624, 23.492], [7.159, 7.624, 22.02], [4.064, 2.405, 17.849], [3.345, 7.622, 23.545], [9.744, 9.373, 23.129], [5.681, 5.957, 19.392], [8.272, 9.376, 21.743], [3.018, 5.872, 21.729], [0.612, 1.75, 16.189], [0.5, 2.373, 21.537], [4.396, 0.648, 19.623], [6.843, 0.598, 19.781], [0.492, 5.877, 21.54], [3.024, 2.371, 21.736], [5.786, 4.129, 23.492], [5.586, 2.407, 19.377], [3.346, 0.62, 23.548], [5.625, 9.408, 19.434], [9.627, 2.507, 17.398], [9.388, 8.862, 17.487], [1.73, 6.075, 18.018], [7.16, 0.625, 22.026], [1.649, 0.647, 19.877], [8.271, 5.875, 21.739], [5.785, 7.619, 23.488], [0.862, 5.841, 16.128], [7.157, 4.125, 22.02], [2.943, 0.659, 18.265], [4.492, 2.372, 23.125], [3.39, 7.849, 15.592], [5.746, 2.379, 21.542], [4.471, 4.257, 19.502], [0.536, 7.624, 23.502], [5.746, 9.368, 21.535], [1.908, 4.122, 22.02], [1.909, 0.621, 22.021], [9.021, 0.162, 13.106], [7.576, 6.633, 13.219], [2.836, 9.697, 11.446], [8.025, 7.621, 18.281], [0.61, 7.881, 15.702], [3.552, 7.42, 13.74], [4.052, 9.354, 17.851], [2.105, 9.27, 15.996], [6.799, 2.74, 17.793], [7.777, 1.77, 14.754], [7.771, 0.546, 17.053], [3.886, 3.392, 14.434], [6.97, 4.148, 19.886], [2.317, 4.794, 10.838], [5.04, 7.973, 16.658], [10.337, 10.43, 15.661]]}, "run_times": ["melt and quench of 2 cells with the learned potential PET-MAD, 64 runs (160 atoms): 2,010 to 4,848 s each on 4 vCPUs (AMD EPYC, Intel Xeon).", "r²SCAN relaxation, 128 runs (160 atoms): 110 to 1,041 s each on 16 vCPUs (AMD EPYC, Intel Xeon).", "HSE06 single point, 4 runs (160 atoms): 398 to 559 s each on 16 vCPUs (AMD EPYC)."]}